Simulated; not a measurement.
{"reaction": "Ta(NMe2)5 + HF → TaF(NMe2)4 + HNMe2", "what": "Exchange of NMe2 in pentakis(dimethylamido)tantalum (PDMAT) with HF, in the gas", "ligands": {"NMe2": "dimethylamido"}, "about": "Each species is calculated as one uncharged molecule in vacuum, in its lowest form found, whatever its form in a real solid, liquid or vapour. Molecules are chosen to fill series, and some have never been made.", "series": ["Exchange of X in TaX5 with HF, in the gas", "Exchange of NMe2 in Ta(NMe2)5 with a co-reactant, in the gas"], "method": {"program": "The DFT code, in Gaussian basis sets, with all electrons and scalar relativity (X2C).", "structures": "Shapes, conformers and spins were searched with the learned potential OrbMol-v2. The lowest few of each spin were then relaxed in PBE0-D3(BJ), which also gave the harmonic vibrations. That used x2c-TZVPPall on C and H, and the energies' basis on other atoms.", "energies": "Single points on those structures, each with a search for lower electronic states, in x2c-TZVPPall (quadruple zeta from K on) with added diffuse functions, and with no counterpoise correction. Open shells are unrestricted, and so is a singlet where that lowers it. Each species has the spin that is lowest in ωB97M-V, which is the main method. ωB97M(2) is a double hybrid.", "thermal_terms": "An ideal gas at 1 bar, of rigid rotors with PBE0-D3(BJ)'s unscaled harmonic vibrations. The entropy of modes under about 100 cm⁻¹ is damped by Grimme's formula. Only one conformer counts, so entropies and free energies of floppy molecules are rough. All the methods share these terms, and the spin–orbit shift.", "charges_and_bond_orders": "Intrinsic charges and spin populations come from the DFT code's own form of intrinsic atomic orbitals, and bond orders are Wiberg–Mayer indices in similar orbitals.", "spin_orbit_coupling": "Its shift is that of self-consistent two-component PBE0, in a triple-zeta basis with spin–orbit core potentials on heavy atoms. A light degenerate radical has its first-order lowering instead, and a free F, Cl or Br atom has its hydride's shift plus that lowering (an atom's from the DFT code's built-in PBE atom)."}, "check_against_measurements": "This reaction counts as unchecked, as the check had too few cases like it. On 30 measured exchange enthalpies (nearly all the mean, per ligand, of replacing all of a centre's halides, methyls or hydrides with HF or water), ωB97M-V is off by a mean of 5 kJ/mol (11%), and passes the marks that were set beforehand.", "check_of_the_search": "Of 139 random reactions that were searched again, with 2.5 times the effort and other random starts, 0 of 263 species and 2 of 32 saddles came out over 4 kJ/mol lower. The largest fall in a barrier was 41 kJ/mol (13%). The reaction enthalpies moved by a mean of 0.1 kJ/mol (0.04%). That leaves out 1 whose repeat hadn't ended.", "products_less_reactants": {"enthalpy_at_298_K_kJ_per_mol": {"ωB97M-V": -113.0, "PBE0-D3(BJ)": -108.2, "r²SCAN-D4": -116.7, "ωB97M(2)": -107.2}, "agreement": "The 4 values agree on its sign. They span 9 kJ/mol, or 8% of ωB97M-V's.", "its_parts_kJ_per_mol": {"ωB97M-V electronic energy": -120.1, "spin–orbit shift": 0.4, "PBE0-D3(BJ) zero-point energy": 9.5, "heating to 298 K": -2.7}, "PBE0-D3(BJ)_entropy_at_298_K_J_per_mol_K": 51, "ωB97M-V_Gibbs_energy_at_1_bar_kJ_per_mol": {"298 K": -128, "500 K": -137, "700 K": -145}, "D3(BJ)_dispersion's_part_of_PBE0's_value_kJ_per_mol": 25.1}, "barrier": {"path": "One step, in the reactant's spin, in which one molecule of the co-reactant binds to the centre, and passes a hydrogen to the leaving ligand's donor atom. No other mechanism was searched, and one may be faster. Any complex of the two reactants isn't calculated here. Where a Lewis acid meets a base such as NH3 or H2O, the barrier from their complex can be higher by 100 kJ/mol or more.", "search": "It's the lowest found in 56 tries with the learned potential OrbMol-v2, refined in PBE0-D3(BJ). It was followed downhill to both sides in PBE0-D3(BJ) too. ", "check_against_measurements": "This kind of step is unchecked, as the check had no such case. A check on 9 measured activation energies (of β-hydride elimination from alkyls of B, Al and Ga, and of the decay of SiH4, Si2H6 and GeH4) missed its marks, as only 5 gave a saddle in PBE0. With ωB97M-V added for such saddles, 9 of the same cases give one, and ωB97M-V is off by a mean of 10 kJ/mol (6.3%), and most on Si2H6, whose saddle lies under its products. Its changes between like molecules are 83% off, and too few are clear for a verdict.", "notes": ["The saddle lies below the separate reactants, which first bind to each other."], "from_the_separate_reactants_to_the_saddle_without_tunnelling": {"enthalpy_at_298_K_kJ_per_mol": {"ωB97M-V": -38.2, "PBE0-D3(BJ)": -42.3, "r²SCAN-D4": -49.4, "ωB97M(2)": -38.6}, "agreement": "The 4 values agree on its sign. They span 11 kJ/mol, or 29% of ωB97M-V's.", "its_parts_kJ_per_mol": {"ωB97M-V electronic energy": -38.0, "spin–orbit shift": 0.0, "PBE0-D3(BJ) zero-point energy": 4.9, "heating to 298 K": -5.2}, "PBE0-D3(BJ)_entropy_at_298_K_J_per_mol_K": -142, "ωB97M-V_Gibbs_energy_at_1_bar_kJ_per_mol": {"298 K": 4, "500 K": 34, "700 K": 64}, "D3(BJ)_dispersion's_part_of_PBE0's_value_kJ_per_mol": -9.6}, "saddle_in_PBE0-D3(BJ)": {"imaginary_wavenumber_cm⁻¹": 173, "breaking": [{"bond": "F–H", "length_Å": 1.08, "order": 0.44}, {"bond": "Ta–N", "length_Å": 2.212, "order": 0.48}], "forming": [{"bond": "N–H", "length_Å": 1.357, "order": 0.36}, {"bond": "Ta–F", "length_Å": 2.923, "order": 0.06}], "moving_hydrogen's_intrinsic_charge_e": 0.38, "centre's_intrinsic_charge_e": 1.56, "atoms_Å": "Ta 0.000 0.000 0.000; C -0.115 2.729 1.419; N 0.275 1.950 0.270; C 0.769 2.791 -0.797; H 0.748 3.253 1.847; H -0.522 2.093 2.201; H -0.864 3.485 1.145; H 1.081 2.199 -1.659; H 0.005 3.505 -1.136; H 1.633 3.383 -0.464; C -1.275 -1.579 2.266; N -0.561 -1.610 1.016; C -0.412 -2.948 0.498; H -1.388 -0.557 2.623; H -0.736 -2.133 3.044; H -2.273 -2.028 2.160; H -1.388 -3.404 0.275; H 0.091 -3.605 1.221; H 0.175 -2.955 -0.422; C 3.145 0.518 0.345; N 2.057 -0.364 0.729; C 2.594 -1.660 1.105; H 3.923 0.542 1.119; H 3.627 0.196 -0.588; H 2.780 1.533 0.205; H 1.821 -2.265 1.571; H 3.001 -2.217 0.249; H 3.414 -1.544 1.825; C 1.618 -1.178 -2.290; N 0.427 -0.472 -1.869; C -0.399 -0.176 -3.022; H 2.205 -0.573 -2.994; H 1.351 -2.109 -2.808; H 2.253 -1.427 -1.445; H -1.304 0.349 -2.731; H -0.682 -1.099 -3.545; H 0.151 0.447 -3.739; C -2.564 1.661 -0.706; N -1.963 0.390 -0.373; C -2.979 -0.631 -0.509; H -1.856 2.476 -0.593; H -2.933 1.672 -1.743; H -3.434 1.863 -0.066; H -3.848 -0.411 0.125; H -3.348 -0.684 -1.544; H -2.594 -1.611 -0.241; F 0.930 0.377 2.746; H 1.531 0.079 1.899"}}, "rates": {"method": "Transition-state theory for this one path, with no tunnelling or recrossing, for a free precursor molecule in 100 Pa of the co-reactant. It's capped where the step or its reverse would outrun the collisions of hard spheres 5 Å across. Where the two bind by over about 90 kJ/mol, most of the precursor can be held as their complex, and reacts more slowly than this. It's the forward rate alone, in the high-pressure limit, so a small molecule at a reactor's pressure can be far slower, and a surface far faster. The rates aren't checked against measurements, and an error of 10 kJ/mol changes one 8-fold at 300 °C. The methods share their entropies, whose error can be tenfold too, and isn't in the spread.", "200 °C": {"log10_of_the_rate_per_s": {"ωB97M-V": 6.7, "PBE0-D3(BJ)": 6.9, "r²SCAN-D4": 6.9, "ωB97M(2)": 6.7}, "spread_across_methods_in_powers_of_ten": 0.2, "at the cap that the reactants' meeting sets": ["PBE0-D3(BJ)", "r²SCAN-D4"], "in_ωB97M-V": {"set_by": "the saddle", "ΔH_kJ_per_mol": -40, "log10_of_the_prefactor_of_exp(−ΔH/RT)_per_s": 2.3}}, "300 °C": {"log10_of_the_rate_per_s": {"ωB97M-V": 6.0, "PBE0-D3(BJ)": 6.4, "r²SCAN-D4": 6.9, "ωB97M(2)": 6.0}, "spread_across_methods_in_powers_of_ten": 0.9, "at the cap that the reactants' meeting sets": ["r²SCAN-D4"], "in_ωB97M-V": {"set_by": "the saddle", "ΔH_kJ_per_mol": -40, "log10_of_the_prefactor_of_exp(−ΔH/RT)_per_s": 2.3}}, "400 °C": {"log10_of_the_rate_per_s": {"ωB97M-V": 5.5, "PBE0-D3(BJ)": 5.8, "r²SCAN-D4": 6.4, "ωB97M(2)": 5.5}, "spread_across_methods_in_powers_of_ten": 0.9, "in_ωB97M-V": {"set_by": "the saddle", "ΔH_kJ_per_mol": -40, "log10_of_the_prefactor_of_exp(−ΔH/RT)_per_s": 2.4}}}, "species": [{"species": "Ta(NMe2)5", "name": "pentakis(dimethylamido)tantalum (PDMAT)", "formula": "C10H30N5Ta", "spin": "singlet", "starts_relaxed": {"by the learned potential": 40, "by DFT, until clearly higher": 1}, "in_PBE0-D3(BJ)": {"bonds_to_the_centre": [{"ligand": "NMe2", "count": 2, "distances_Å": {"Ta–N": 2.023}, "bond_order": 0.9, "relaxed_force_constant_N_per_m": 278, "ligand's_intrinsic_charge_e": -0.32}, {"ligand": "NMe2", "count": 2, "distances_Å": {"Ta–N": 2.039}, "bond_order": 0.9, "relaxed_force_constant_N_per_m": 269, "ligand's_intrinsic_charge_e": -0.32}, {"ligand": "NMe2", "count": 1, "distances_Å": {"Ta–N": 1.98}, "bond_order": 1.0, "relaxed_force_constant_N_per_m": 355, "ligand's_intrinsic_charge_e": -0.27}], "angles_degrees": {"N–Ta–N": [86, 87, 102, 109, 142, 157]}, "centre's_charge_e": {"intrinsic": 1.53, "Bader": 2.69}, "dipole_moment_D": 0.72, "highest_filled_level_eV": -5.47, "orbital_gap_eV": 5.19, "zero_point_energy_kJ_per_mol": 1076.7, "entropy_at_298_K_J_per_mol_K": 671, "strongest_harmonic_infrared_bands_[cm⁻¹,km/mol]": [[989, 526], [999, 182], [2959, 328], [2969, 649], [2991, 366]], "atoms_Å": "Ta 0.000 0.000 0.000; C 0.875 2.609 1.448; N 0.380 1.970 0.260; C 0.035 2.936 -0.751; H 1.724 3.271 1.224; H 1.204 1.869 2.178; H 0.106 3.235 1.929; H -0.372 2.451 -1.640; H -0.714 3.664 -0.403; H 0.921 3.510 -1.059; C -1.604 -1.699 2.048; N -0.638 -1.646 0.986; C -0.035 -2.935 0.759; H -2.110 -0.739 2.160; H -1.140 -1.949 3.015; H -2.368 -2.468 1.859; H -0.792 -3.669 0.448; H 0.452 -3.338 1.660; H 0.721 -2.885 -0.025; C 2.962 0.353 0.398; N 1.797 -0.344 0.899; C 2.120 -1.002 2.137; H 3.342 1.089 1.121; H 3.780 -0.353 0.197; H 2.738 0.882 -0.529; H 1.238 -1.472 2.567; H 2.893 -1.773 1.998; H 2.519 -0.290 2.875; C 1.514 -1.297 -2.296; N 0.389 -0.490 -1.879; C -0.408 -0.083 -3.015; H 2.148 -0.749 -3.006; H 1.178 -2.214 -2.797; H 2.129 -1.579 -1.442; H -1.269 0.503 -2.697; H -0.776 -0.955 -3.572; H 0.184 0.525 -3.713; C -2.659 1.672 0.442; N -1.961 0.546 -0.118; C -2.913 -0.414 -0.632; H -1.963 2.372 0.898; H -3.243 2.209 -0.320; H -3.375 1.353 1.216; H -3.607 -0.761 0.146; H -3.522 0.033 -1.431; H -2.410 -1.290 -1.043"}}, {"species": "HF", "name": "hydrogen fluoride", "formula": "HF", "smiles": "F", "spin": "singlet"}, {"species": "TaF(NMe2)4", "name": "tetrakis(dimethylamido)fluorotantalum", "formula": "C8H24FN4Ta", "spin": "singlet", "starts_relaxed": {"by the learned potential": 32, "by DFT, until clearly higher": 1}, "in_PBE0-D3(BJ)": {"bonds_to_the_centre": [{"ligand": "F", "count": 1, "distances_Å": {"Ta–F": 1.947}, "bond_order": 0.62, "relaxed_force_constant_N_per_m": 286, "ligand's_intrinsic_charge_e": -0.55}, {"ligand": "NMe2", "count": 3, "distances_Å": {"Ta–N": 2.008}, "bond_order": 0.96, "relaxed_force_constant_N_per_m": 280, "ligand's_intrinsic_charge_e": -0.28}, {"ligand": "NMe2", "count": 1, "distances_Å": {"Ta–N": 1.959}, "bond_order": 1.06, "relaxed_force_constant_N_per_m": 367, "ligand's_intrinsic_charge_e": -0.22}], "angles_degrees": {"F–Ta–N": [84, 85, 97, 170], "N–Ta–N": [91, 93, 116, 117, 127]}, "centre's_charge_e": {"intrinsic": 1.65, "Bader": 2.77}, "dipole_moment_D": 2.7, "highest_filled_level_eV": -5.97, "orbital_gap_eV": 5.59, "zero_point_energy_kJ_per_mol": 867.9, "entropy_at_298_K_J_per_mol_K": 624, "strongest_harmonic_infrared_bands_[cm⁻¹,km/mol]": [[536, 127], [999, 587], [2983, 471], [2987, 299], [3016, 188]], "atoms_Å": "Ta 0.000 0.000 0.000; F -1.896 0.441 -0.062; C -0.741 2.701 -1.292; N 0.263 1.885 -0.640; C 1.513 2.611 -0.588; H -0.875 3.650 -0.755; H -0.437 2.952 -2.317; H -1.700 2.192 -1.323; H 1.383 3.555 -0.041; H 1.871 2.872 -1.594; H 2.286 2.032 -0.087; C 0.473 0.748 2.869; N 0.125 -0.293 1.933; C -0.164 -1.555 2.571; H -0.349 0.939 3.569; H 1.358 0.473 3.459; H 0.691 1.681 2.347; H 0.698 -1.914 3.150; H -1.013 -1.463 3.259; H -0.414 -2.315 1.829; C 0.293 -2.751 -1.344; N -0.539 -1.593 -1.098; C -1.778 -1.731 -1.836; H 0.536 -2.856 -2.411; H -0.234 -3.668 -1.046; H 1.223 -2.699 -0.782; H -1.584 -1.809 -2.915; H -2.304 -2.648 -1.538; H -2.438 -0.887 -1.656; C 2.504 -0.323 -1.629; N 1.952 -0.404 -0.296; C 2.968 -0.814 0.639; H 3.332 0.397 -1.677; H 2.899 -1.294 -1.958; H 1.745 -0.009 -2.349; H 3.812 -0.108 0.649; H 2.563 -0.877 1.648; H 3.385 -1.796 0.373"}}, {"species": "HNMe2", "name": "dimethylamine", "formula": "C2H7N", "smiles": "CNC", "spin": "singlet"}], "run_times": ["search over shapes, conformers and spins, with the learned potential OrbMol-v2, 4 runs (2 to 46 atoms): 10 to 579 s each on 4 vCPUs (AMD EPYC).", "PBE0-D3(BJ) relaxations and vibrations, in the DFT code, 2 runs (38 to 46 atoms): 459 to 721 s each on 16 vCPUs (AMD EPYC).", "single points in four functionals, with PBE0's charges and bond orders, in the DFT code, 2 runs (38 to 46 atoms): 218 to 329 s each on 16 vCPUs (AMD EPYC).", "PBE0-D3(BJ) relaxations and vibrations, in the DFT code, 2 runs (2 to 10 atoms): 4 to 17 s each on 4 vCPUs (AMD EPYC).", "single points in four functionals, with PBE0's charges and bond orders, in the DFT code, 2 runs (2 to 10 atoms): 9 to 28 s each on 4 vCPUs (AMD EPYC).", "PBE0 single points without and with spin–orbit coupling, in the DFT code, 3 runs (38 to 48 atoms): 20 to 29 s each on 16 vCPUs (AMD EPYC).", "PBE0 single points without and with spin–orbit coupling, in the DFT code, 2 runs (2 to 10 atoms): 3 to 4 s each on 4 vCPUs (AMD EPYC).", "search for the saddle point, with the learned potential OrbMol-v2 (48 atoms): 3,822 s on 4 vCPUs (AMD EPYC).", "PBE0-D3(BJ) saddle search and vibrations, in the DFT code (48 atoms): 1,070 s on 32 vCPUs (AMD EPYC).", "single points in four functionals, with PBE0's charges and bond orders, in the DFT code (48 atoms): 225 s on 32 vCPUs (AMD EPYC)."]}